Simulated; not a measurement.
{"formula": "Sr2YF8", "space_group": "P-1", "property": "electronic permittivity and Born charges", "method": {"name": "HSE06 perturbation theory, with the ions held, on the structure from r²SCAN, in its magnetic order", "program": "dft", "known_error": "In our tests of HSE06 on 15 magnetic insulators, beside four in which it gave no value or didn't finish, the electronic permittivity was typically 6% from the measured one, and no crystal's mean error was much over 10%, except in two compounds of Eu, whose values were 20 and 51% too high."}, "notes": ["The indices and the reflectance, at normal incidence, hold well below the gap and above the vibrations, and the polarisability is by Clausius and Mossotti's relation. A single permittivity is a mean over directions, and the single index and the reflectance follow from the mean electronic permittivity. The principal indices are listed lowest first, and the birefringence is their spread.", "Tensors have x along a and y in the plane of a and b, and a Born tensor is that of the atom at its site's listed position, with a row for each direction of the field. An element's sites are numbered in the structure's order.", "The structure's stability wasn't tested in HSE06.", "The remaining notes are on the crystal's structure and ground state.", "Where the moments lie on non-metals, the gap in r²SCAN can be far narrower than a hybrid functional's.", "r²SCAN can choose the wrong magnetic order, or give one to a crystal that really has none."], "caution": "Some of these results are doubtful; see the notes after them.", "values": {"electronic_permittivity": 2.49, "refractive_index": 1.58, "principal_refractive_indices": [1.503, 1.517, 1.709], "birefringence": 0.207, "reflectance_below_the_gap": 0.05, "electronic_polarisability_Å3_per_formula_unit": 12.0, "electronic_permittivity_tensor": [[2.37, -0.03, -0.21], [-0.03, 2.28, 0.03], [-0.21, 0.03, 2.84]], "born_charges_e": [{"site": "Sr1", "mean": 2.37, "tensor": [[2.52, -0.03, 0.11], [-0.08, 2.5, 0.05], [0.03, 0.08, 2.09]]}, {"site": "Sr2", "mean": 2.38, "tensor": [[2.43, -0.09, 0.13], [0.01, 2.48, 0.03], [0.4, 0.21, 2.23]]}, {"site": "Y1", "mean": 3.84, "tensor": [[3.8, -0.04, -0.15], [-0.04, 3.65, -0.08], [-0.31, 0.03, 4.08]]}, {"site": "Y2", "mean": 4.08, "tensor": [[3.87, 0.13, -0.18], [-0.15, 3.69, 0.16], [-0.63, -0.87, 4.69]]}, {"site": "F1", "mean": -1.26, "tensor": [[-1.14, 0, -0.2], [-0.03, -1.2, -0.18], [-0.08, -0.21, -1.45]]}, {"site": "F2", "mean": -1.26, "tensor": [[-1.37, 0.1, 0.04], [0.17, -1.23, -0.02], [0, 0.12, -1.18]]}, {"site": "F3", "mean": -1.29, "tensor": [[-1.39, -0.05, 0.43], [-0.1, -1.21, 0.24], [0.42, 0.1, -1.26]]}, {"site": "F4", "mean": -1.18, "tensor": [[-1.31, -0.02, -0.06], [-0.03, -1.14, -0.07], [-0.06, -0.13, -1.08]]}, {"site": "F5", "mean": -0.28, "tensor": [[-0.38, 0.02, -0.29], [0.03, -0.55, -0.02], [-0.38, -0.05, 0.11]]}, {"site": "F6", "mean": -1.35, "tensor": [[-1.27, 0.28, -0.03], [0.24, -1.47, -0.14], [0.07, -0.25, -1.3]]}, {"site": "F7", "mean": -0.84, "tensor": [[-0.73, -0.19, 0.23], [-0.09, -0.85, 0.22], [0.21, 0.54, -0.94]]}, {"site": "F8", "mean": -1.26, "tensor": [[-1.19, -0.06, -0.18], [-0.03, -1.0, -0.15], [-0.13, 0.01, -1.6]]}]}, "structure": {"cell": {"a": 6.807, "b": 6.942, "c": 7.457, "alpha": 64.7, "beta": 82.29, "gamma": 71.5}, "sites": [["Sr", "2i", 0.0058, 0.6349, 0.6804], ["Sr", "2i", 0.4777, 0.7851, 0.3529], ["Y", "1a", 0, 0, 0], ["Y", "1e", 0.5, 0.5, 0], ["F", "2i", 0.0724, 0.9862, 0.2873], ["F", "2i", 0.1445, 0.6145, 0.0004], ["F", "2i", 0.1812, 0.2294, 0.814], ["F", "2i", 0.2234, 0.5234, 0.4263], ["F", "2i", 0.2986, 0.0649, 0.5147], ["F", "2i", 0.3633, 0.8211, 0.0409], ["F", "2i", 0.3734, 0.2035, 0.2293], ["F", "2i", 0.3848, 0.5773, 0.7049]], "relaxed_in": "r²SCAN", "starting_structure": "a calculated one from the Alexandria database"}, "ground_state": {"method": "r²SCAN", "program": "dft", "energy_above_hull_meV_per_atom": 79, "magnetic_order": "antiferromagnetic", "kind_of_order_is_decided_in_this_method": false}, "notes_on_the_results": {"notes": ["Where the gap without exact exchange is narrow or closed, as it is here, HSE06's electronic permittivity can be far off.", "The remaining notes are on the crystal's structure and ground state.", "The crystal's relaxation began in space group C2/m with 11 atoms in the primitive cell, and didn't keep that symmetry.", "Against the structure on which the magnetic orders were first compared, the lowest one's relaxation strains the crystal by up to 4.1% and shifts atoms by up to 0.37 Å."]}, "run_times": {"this_property": ["HSE06 single point (44 atoms, 18 k-points, spin-polarised): 2.5 min on 16 vCPUs (Intel Xeon).", "HSE06 DFPT permittivity and Born charges with their ground state (44 atoms, 18 k-points, further k-points of its own for the field's response, spin-polarised): 25 min on 32 vCPUs (Intel Xeon).", "Together these used 14 vCPU-hours."]}}